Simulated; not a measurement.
{"formula": "ScWO4", "space_group": "Cmmm", "property": "relaxed structure and formation energy", "method": {"name": "r²SCAN+U (U = 3 eV on W)", "program": "dft", "known_error": "On oxides and halides with a U in our tests, it missed measured formation enthalpies by 0.03 eV per atom and volumes by 1% on average. Its competing phases and elements may have used any of our builds. Put on one zero, their energies agreed within 0.13 meV per atom in nine of ten, but about one magnetic run in fifty ended in another state."}, "notes": ["The values with spin–orbit coupling rest on a further run, with no atom moved and the spins started along c. All the others leave it out.", "The hull is built from a list of measured and predicted phases of these elements, in the same method. Most of those were relaxed by a learned potential and then loosely by DFT, which in a few left the potential's cell as it was.", "The energies of the metals with a U, and of O₂, F₂ and Cl₂, each have a shift that is fitted to measured formation enthalpies.", "A label such as O1 counts that element's sites, in the structure's order.", "The formation energy is relative to hcp Sc (ferromagnetic in r²SCAN, unlike the real metal; the moments lower that metal by about 40 meV per Sc atom), W's fitted energy and O₂'s fitted energy.", "Our list of phases has no other structure of this formula, so none was compared.", "Its gap is called direct or indirect in the zone of the magnetic cell, which is twice as large as the crystal's primitive cell and folds its bands.", "The formation energy isn't corrected for spin–orbit coupling.", "The gap in r²SCAN+U may be too narrow, but a U on Mo or W can also open a gap in a crystal that is really a metal.", "The magnetic orders were compared without spin–orbit coupling, which is strong on W, and can change which is lowest.", "r²SCAN+U can choose the wrong magnetic order, or give one to a crystal that really has none.", "A U can give moments to a compound with one d electron that really has none, as it does the metal SrVO₃, and VO₂, whose ions really pair."], "caution": "Some of these results are doubtful; see the notes after them.", "values": {"formation_energy_eV_per_atom": -2.917, "energy_above_hull_meV_per_atom": 0, "band_gap_eV": 1.8, "gap_is_direct": false, "least_direct_gap_eV": 2.28, "density_g_per_cm3": 6.93, "volume_Å3_per_atom": 11.7, "magnetic_order": "antiferromagnetic", "kind_of_order_is_decided_in_this_method": true, "net_moment_μB_per_formula_unit": 0.0, "band_gap_with_spin_orbit_eV": 1.82, "dimensions_of_bonding": 3, "is_polar": false, "nearest_neighbours_Å": {"W–O": 1.9, "Sc–O": 2.1}, "neighbours": {"Sc": "6 O (2 at 2.10 and 4 at 2.11 Å) [ScO₆ octahedron, angles 81 to 99°]", "W": "6 O (2 at 1.90 and 4 at 2.03 Å) [WO₆ octahedron, angles 76 to 104°]", "O1": "1 W at 1.90 Å and 2 Sc at 2.11 Å", "O2": "2 W at 2.03 Å and 1 Sc at 2.10 Å"}, "shortest_distances_of_other_pairs_Å": {"Sc–Sc": 3.2, "W–W": 3.2, "Sc–W": 3.64}, "lowest_mixture_of_other_formulas": [{"formula": "Sc2WO6", "space_group": "P321", "share_of_atoms": 0.75, "formation_energy_eV_per_atom": -3.208, "structure_is_by_analogy": true}, {"formula": "WO2", "space_group": "P4_2/mnm", "share_of_atoms": 0.25, "formation_energy_eV_per_atom": -1.988, "structure_is_from": "the Materials Project"}], "energy_above_that_mixture_meV_per_atom": -14}, "structure": {"cell": {"a": 6.546, "b": 6.709, "c": 3.197}, "sites": [["Sc", "2a", 0, 0, 0], ["W", "2c", 0.5, 0, 0.5], ["O", "4h", 0.2096, 0, 0.5], ["O", "4i", 0, 0.3135, 0]], "relaxed_in": "r²SCAN+U (U = 3 eV on W)", "before_relaxation": {"source": "a calculated one, made by putting other elements into a structure from the Materials Project or the Crystallography Open Database and relaxing it with the learned potential PET-OMat", "space_group": "Cmmm", "cell": {"a": 6.648, "b": 6.85, "c": 3.209}, "sites": [["Sc", "2a", 0, 0, 0], ["W", "2c", 0.5, 0, 0.5], ["O", "4h", 0.2075, 0, 0.5], ["O", "4i", 0, 0.3114, 0]]}}, "notes_on_the_results": {"notes": ["DFT reaches this structure both by itself and after a learned potential has taken the relaxation's first steps. No distortion of lower symmetry was looked for, except any that an order of spins or orbitals brings, so the crystal may be unstable against one.", "Through its 6 O, Sc shares edges with 2 Sc, and corners with 8 W. Through its 6 O, W shares edges with 2 W, and corners with 8 Sc.", "Occupations of the d shells' natural orbitals, out of 1 for each spin, with U = 3 eV on W: W, majority 0.98, 0.40, 0.34, 0.30, 0.28 and minority 0.37, 0.34, 0.26, 0.25, 0.14.", "The electrons with a U may settle in several states, and this is the lowest that a search found in this cell.", "A U works against bonds between atoms of Mo or W, and favours moments in their place. In our tests the U stretched the Mo–Mo pairs of four halides 0.6 to 0.7 Å beyond their measured lengths, which r²SCAN alone missed by 0.2 to 0.3. It stretched two other crystals' by 0.2, and left several as they were. In this crystal, atoms of Mo or W have moments, and their polyhedra share edges or faces. Not all such neighbours really bond. But if these do, their moments, their couplings and the gap may be false, and a form with shorter bonds may be more stable. An oxide may also seem much more stable than it is: of 36 with such moments, the U lowered the energy above the hull in 28, and by over 100 meV per atom in 11."]}, "run_times": {"relaxation_and_ground_state": ["r²SCAN+U single point, 21 runs: from 4 s (6 atoms, 128 k-points, spin-polarised) to 31 s (24 atoms, 128 k-points, spin-polarised) on 4 vCPUs, summing to 4.4 min.", "r²SCAN+U single point (24 atoms, 128 k-points, spin-polarised): 19 s on 16 vCPUs (AMD EPYC).", "r²SCAN+U search for the lowest filling of the orbitals, 3 runs (spin-polarised, light settings): from 5 s (12 atoms, 18 k-points) to 36 s (6 atoms, 45 k-points) on 4 vCPUs, summing to 52 s.", "r²SCAN+U relaxation, 4 runs (spin-polarised): from 6 s (6 atoms, 128 k-points, 2 steps) to 54 s (24 atoms, 32 k-points, 5 steps) on 4 vCPUs (Intel Xeon), summing to 82 s.", "r²SCAN+U single point with band energies, 3 runs (12 atoms, 256 k-points, spin-polarised): from 32 s (bands at 40 k-points) to 57 s (bands at 147 k-points) on 4 vCPUs (Intel Xeon), summing to 2.3 min.", "r²SCAN+U single point with band energies (12 atoms, 48 k-points, bands at 15 k-points, spin-polarised): 3 s on one H100 GPU.", "r²SCAN+U+SOC single point with band energies (12 atoms, 48 k-points, bands at 15 k-points): 18 s on 16 vCPUs (AMD EPYC).", "Together these used 46 vCPU-minutes and 3 s of an H100."]}}